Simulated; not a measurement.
{"formula": "K2NiVS4", "space_group": "Fddd", "property": "effective masses", "method": {"name": "r²SCAN+rVV10 without spin–orbit coupling or phonons, as the bare bands' conductivity masses, averaged over each edge's carriers at 300 K", "program": "The DFT code and BoltzTraP2 26.3.1"}, "notes": ["A carrier's mass is the harmonic mean over directions.", "The distance to the next band is the least at one k-point, among the states within 0.1 eV of the edge.", "The moments are held in their order, which a real crystal may have lost at 300 K. Another order, even of nearly the same energy, can halve or double a heavy mass.", "Values are capped at 50 mₑ. A heavier mass is only rough, and the interpolation's noise can make it far too light.", "Coordinates of k are in the reciprocal axes of the conventional cell.", "The remaining notes are on the crystal's structure and ground state.", "r²SCAN's large moments can open a gap in a chalcogenide or pnictide of Fe, Co or Ni that is really a metal, as FeSe is, though a real gap may also be over twice as wide.", "r²SCAN+rVV10 can choose the wrong magnetic order, or give one to a crystal that really has none."], "caution": "Some of these results are doubtful; see the notes after them.", "values": {"electron_mass_mₑ": 9.1, "electron_masses_by_direction_mₑ": {"along a": 3.9, "along b": 16, "along c": "over 50"}, "electron_density_of_states_mass_mₑ": 7.0, "effective_density_of_conduction_states_at_300_K_per_cm3": 4.7e+20, "conduction_bottom_at": "zone-boundary point k = (0, 0, 1)", "distance_to_the_next_conduction_band_of_its_spin_eV": 0.58, "hole_mass_mₑ": 5.9, "hole_masses_by_direction_mₑ": {"along a": 2.4, "along b": 13, "along c": "over 50"}, "hole_density_of_states_mass_mₑ": 8.3, "effective_density_of_valence_states_at_300_K_per_cm3": 6e+20, "valence_top_at": "zone-boundary point k = (0.5, 0.5, 0.5)", "distance_to_the_next_valence_band_of_its_spin_eV": 0.14}, "structure": {"origin_choice": 2, "cell": {"a": 5.319, "b": 12.81, "c": 22.253}, "sites": [["K", "16g", 0.125, 0.125, 0.3024], ["Ni", "8a", 0.125, 0.125, 0.125], ["V", "8b", 0.125, 0.125, 0.625], ["S", "32h", 0.1181, 0.2754, 0.8213]], "relaxed_in": "r²SCAN+rVV10", "starting_structure": "a calculated one from the Alexandria database"}, "ground_state": {"method": "r²SCAN+rVV10", "program": "dft", "energy_above_hull_meV_per_atom": 0, "magnetic_order": "antiferromagnetic"}, "notes_on_the_results": {"notes": ["Electrons, whose edge lies at the zone-boundary point k = (0, 0, 1): 3.93 mₑ along a, 15.6 along b and 85 along c, with a harmonic mean of 9.08. Their density-of-states mass, with all bands and valleys, is 7.02 mₑ. At the edge's own wavevector, the next band of its spin lies 0.62 eV higher. Among the states within 0.1 eV of the edge, that vertical distance falls to about 0.58 eV.", "Holes, whose edge lies at the zone-boundary point k = (0.5, 0.5, 0.5): 2.35 mₑ along a, 12.8 along b and 160 along c, with a harmonic mean of 5.87. Their density-of-states mass, with all bands and valleys, is 8.33 mₑ. At the edge's own wavevector, the next band of its spin lies 0.23 eV lower. Among the states within 0.1 eV of the edge, that vertical distance falls to about 0.14 eV.", "HSE06 puts the conduction bottom at Γ, so the electrons' masses may differ from these.", "The gap of these bands, 0.38 eV, is well under HSE06's, 1.88, but HSE06 can overstate the gaps of such compounds, so either may be the nearer.", "The real crystal may be a metal, without these band edges."], "on_the_method": {"known_error": "We have no test on magnets or on bands as narrow as its electrons' and holes', whose masses depend strongly on the functional, and whose real carriers often hop as small polarons."}}, "run_times": {"this_property": ["r²SCAN+rVV10 single point with band energies, 5 runs (16 atoms, 160 k-points, spin-polarised): from 34 s (bands at 42 k-points) to 2.4 min (bands at 320 k-points) on 16 vCPUs (Intel Xeon), summing to 7.9 min.", "BoltzTraP2, band interpolation and Boltzmann transport (16 atoms, 8 bands, 210 irreducible k-points): 3 s on 4 vCPUs (AMD EPYC).", "Together these used 2.1 vCPU-hours."]}}